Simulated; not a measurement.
{"series": "A metal's adatom takes a ligand from the terrace and desorbs (the metal and its face: Al on Al(111); the atoms of that element that it already has: 2; its other ligands, which are O atoms: 0; the atoms of that element on the cell's terrace: 1)", "what_changes": "the element that it takes", "about": "These values are gathered from the members' own records, and the series may have further members that aren't given here. A pair of members is compared in the methods that have both. The methods disagree on it if two put it in opposite orders, each by more than any stated margin, and it's otherwise too close to tell if one is within that margin. Signs are counted likewise. A percentage is null where the mean size is within the margin. Agreement between methods doesn't show that they're right.", "quantities": [{"quantity": "the barrier to the ligand's uptake, from the lowest earlier minimum, in eV", "methods_and_checks": ["Plane-wave PAW DFT on slabs in the DFT code, with no zero-point terms. A learned potential proposed the structures, r²SCAN+rVV10 converged them, and any other method is a single point on those. This sort of step hasn't been checked against measurements. In a related check of 14 measured bonds of H, O, Cl and I atoms to metals, r²SCAN+rVV10 overbound by a mean 12% (28% in the four with a halogen), where RPBE erred by 5%. RPBE has no dispersion term, so can put a state that dispersion binds, as it does a large adsorbed molecule, far too high. The methods' agreement is therefore also counted without it. Each member's path starts from just one arrangement. So a difference of several tenths of an eV, or as much as a barrier itself, may only reflect the side from which the ligand comes, or a missed path."], "members": [{"member": "H", "note": "Its own record lists a doubt. Its saddle is very loose, or another motion's. The barrier's saddle is that of the approach across the terrace, with the new bond's atoms still 3.5 Å apart. The new bond forms over another saddle than the barrier's, which r²SCAN+rVV10 puts at +0.02 eV from the surface before the step.", "r²SCAN+rVV10": 0.12, "rev-vdW-DF2": 0.07, "RPBE": 0.07}, {"member": "F", "note": "A path with no barrier was found."}, {"member": "Cl", "r²SCAN+rVV10": 0.11, "rev-vdW-DF2": 0.07, "RPBE": 0.09}, {"member": "Br", "note": "The barrier counts from before a move of 1.3 Å to the path's start, whose own saddle wasn't located. ", "r²SCAN+rVV10": 0.08, "rev-vdW-DF2": 0.05, "RPBE": 0.07}, {"member": "I", "note": "The barrier counts from before a move of 1.4 Å to the path's start, whose own saddle wasn't located.", "r²SCAN+rVV10": 0.03, "rev-vdW-DF2": 0.01, "RPBE": 0.06}], "agreement": {"margin": 0.03, "all methods but RPBE": {"on_each_member's_sign": {"agree": 3, "disagree": 0, "too_close_to_tell": 1}, "on_each_pair's_order": {"agree": 3, "disagree": 0, "too_close_to_tell": 3}}, "all methods": {"on_each_member's_sign": {"agree": 3, "disagree": 0, "too_close_to_tell": 1}, "on_each_pair's_order": {"agree": 0, "disagree": 0, "too_close_to_tell": 6}}, "rev-vdW-DF2 against r²SCAN+rVV10": {"on_each_member's_sign": {"agree": 3, "disagree": 0, "too_close_to_tell": 1}, "on_each_pair's_order": {"agree": 3, "disagree": 0, "too_close_to_tell": 3}, "mean_difference": -0.035, "mean_absolute_difference_as_percent_of_the_mean_size": 41.2, "mean_absolute_difference_in_changes_between_members_as_percent_of_their_mean_size": 33.3}, "RPBE against r²SCAN+rVV10": {"on_each_member's_sign": {"agree": 3, "disagree": 0, "too_close_to_tell": 1}, "on_each_pair's_order": {"agree": 0, "disagree": 0, "too_close_to_tell": 6}, "mean_difference": -0.0125, "mean_absolute_difference_as_percent_of_the_mean_size": 32.4, "mean_absolute_difference_in_changes_between_members_as_percent_of_their_mean_size": 83.3}}}, {"quantity": "the reaction energy of the ligand's uptake, to the lowest adsorbed product found, in eV", "methods_and_checks": ["Plane-wave PAW DFT on slabs in the DFT code, with no zero-point terms. A learned potential proposed the structures, r²SCAN+rVV10 converged them, and any other method is a single point on those. This sort of step hasn't been checked against measurements. In a related check of 14 measured bonds of H, O, Cl and I atoms to metals, r²SCAN+rVV10 overbound by a mean 12% (28% in the four with a halogen), where RPBE erred by 5%. RPBE has no dispersion term, so can put a state that dispersion binds, as it does a large adsorbed molecule, far too high. The methods' agreement is therefore also counted without it."], "members": [{"member": "H", "note": "Its own record lists a doubt.", "r²SCAN+rVV10": -0.54, "rev-vdW-DF2": -0.52, "RPBE": -0.55}, {"member": "F", "r²SCAN+rVV10": -0.83, "rev-vdW-DF2": -0.72, "RPBE": -0.67}, {"member": "Cl", "r²SCAN+rVV10": -0.33, "rev-vdW-DF2": -0.26, "RPBE": -0.25}, {"member": "Br", "r²SCAN+rVV10": -0.25, "rev-vdW-DF2": -0.23, "RPBE": -0.19}, {"member": "I", "r²SCAN+rVV10": -0.24, "rev-vdW-DF2": -0.23, "RPBE": -0.16}], "agreement": {"margin": 0.03, "all methods but RPBE": {"on_each_member's_sign": {"agree": 5, "disagree": 0}, "on_each_pair's_order": {"agree": 7, "disagree": 0, "too_close_to_tell": 3}}, "all methods": {"on_each_member's_sign": {"agree": 5, "disagree": 0}, "on_each_pair's_order": {"agree": 7, "disagree": 0, "too_close_to_tell": 3}}, "rev-vdW-DF2 against r²SCAN+rVV10": {"on_each_member's_sign": {"agree": 5, "disagree": 0}, "on_each_pair's_order": {"agree": 7, "disagree": 0, "too_close_to_tell": 3}, "mean_difference": 0.046, "mean_absolute_difference_as_percent_of_the_mean_size": 10.5, "mean_absolute_difference_in_changes_between_members_as_percent_of_their_mean_size": 17.0}, "RPBE against r²SCAN+rVV10": {"on_each_member's_sign": {"agree": 5, "disagree": 0}, "on_each_pair's_order": {"agree": 9, "disagree": 0, "too_close_to_tell": 1}, "mean_difference": 0.074, "mean_absolute_difference_as_percent_of_the_mean_size": 17.8, "mean_absolute_difference_in_changes_between_members_as_percent_of_their_mean_size": 24.5}}}, {"quantity": "the desorption energy of the lowest adsorbed product found, in eV", "methods_and_checks": ["Plane-wave PAW DFT on slabs in the DFT code, with no zero-point terms. A learned potential proposed the structures, r²SCAN+rVV10 converged them, and any other method is a single point on those. This sort of step hasn't been checked against measurements. In a related check of 14 measured bonds of H, O, Cl and I atoms to metals, r²SCAN+rVV10 overbound by a mean 12% (28% in the four with a halogen), where RPBE erred by 5%. RPBE has no dispersion term, so can put a state that dispersion binds, as it does a large adsorbed molecule, far too high. The methods' agreement is therefore also counted without it."], "members": [{"member": "H", "note": "Its own record lists a doubt.", "r²SCAN+rVV10": 1.51, "rev-vdW-DF2": 1.32, "RPBE": 0.93}, {"member": "F", "r²SCAN+rVV10": 1.58, "rev-vdW-DF2": 1.4, "RPBE": 0.78}, {"member": "Cl", "r²SCAN+rVV10": 1.19, "rev-vdW-DF2": 1.22, "RPBE": 0.42}, {"member": "Br", "r²SCAN+rVV10": 1.36, "rev-vdW-DF2": 1.44, "RPBE": 0.51}, {"member": "I", "r²SCAN+rVV10": 1.72, "rev-vdW-DF2": 1.8, "RPBE": 0.66}], "agreement": {"margin": 0.03, "all methods but RPBE": {"on_each_member's_sign": {"agree": 5, "disagree": 0}, "on_each_pair's_order": {"agree": 8, "disagree": 2}}, "all methods": {"on_each_member's_sign": {"agree": 5, "disagree": 0}, "on_each_pair's_order": {"agree": 5, "disagree": 5}}, "rev-vdW-DF2 against r²SCAN+rVV10": {"on_each_member's_sign": {"agree": 5, "disagree": 0}, "on_each_pair's_order": {"agree": 8, "disagree": 2}, "mean_difference": -0.036, "mean_absolute_difference_as_percent_of_the_mean_size": 7.6, "mean_absolute_difference_in_changes_between_members_as_percent_of_their_mean_size": 62.5}, "RPBE against r²SCAN+rVV10": {"on_each_member's_sign": {"agree": 5, "disagree": 0}, "on_each_pair's_order": {"agree": 7, "disagree": 3}, "mean_difference": -0.812, "mean_absolute_difference_as_percent_of_the_mean_size": 55.2, "mean_absolute_difference_in_changes_between_members_as_percent_of_their_mean_size": 81.3}}}, {"quantity": "the reaction energy, to the product in the gas, in eV", "methods_and_checks": ["Plane-wave PAW DFT on slabs in the DFT code, with no zero-point terms. A learned potential proposed the structures, r²SCAN+rVV10 converged them, and any other method is a single point on those. This sort of step hasn't been checked against measurements. In a related check of 14 measured bonds of H, O, Cl and I atoms to metals, r²SCAN+rVV10 overbound by a mean 12% (28% in the four with a halogen), where RPBE erred by 5%. RPBE has no dispersion term, so can put a state that dispersion binds, as it does a large adsorbed molecule, far too high. The methods' agreement is therefore also counted without it."], "members": [{"member": "H", "note": "Its own record lists a doubt.", "r²SCAN+rVV10": 0.96, "rev-vdW-DF2": 0.81, "RPBE": 0.39}, {"member": "F", "r²SCAN+rVV10": 0.76, "rev-vdW-DF2": 0.68, "RPBE": 0.11}, {"member": "Cl", "r²SCAN+rVV10": 0.86, "rev-vdW-DF2": 0.96, "RPBE": 0.17}, {"member": "Br", "r²SCAN+rVV10": 1.11, "rev-vdW-DF2": 1.21, "RPBE": 0.32}, {"member": "I", "r²SCAN+rVV10": 1.48, "rev-vdW-DF2": 1.57, "RPBE": 0.51}], "agreement": {"margin": 0.03, "all methods but RPBE": {"on_each_member's_sign": {"agree": 5, "disagree": 0}, "on_each_pair's_order": {"agree": 9, "disagree": 1}}, "all methods": {"on_each_member's_sign": {"agree": 5, "disagree": 0}, "on_each_pair's_order": {"agree": 8, "disagree": 2}}, "rev-vdW-DF2 against r²SCAN+rVV10": {"on_each_member's_sign": {"agree": 5, "disagree": 0}, "on_each_pair's_order": {"agree": 9, "disagree": 1}, "mean_difference": 0.012, "mean_absolute_difference_as_percent_of_the_mean_size": 10.1, "mean_absolute_difference_in_changes_between_members_as_percent_of_their_mean_size": 40.2}, "RPBE against r²SCAN+rVV10": {"on_each_member's_sign": {"agree": 5, "disagree": 0}, "on_each_pair's_order": {"agree": 9, "disagree": 1}, "mean_difference": -0.734, "mean_absolute_difference_as_percent_of_the_mean_size": 71.0, "mean_absolute_difference_in_changes_between_members_as_percent_of_their_mean_size": 55.6}}}]}